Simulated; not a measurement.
{"formula": "FeMoF5", "space_group": "C2/c", "property": "relaxed structure and formation energy", "method": {"name": "r²SCAN+U (U = 2.5 eV on Fe and 2.7 eV on Mo)", "program": "dft", "known_error": "On oxides and halides with a U in our tests, it missed measured formation enthalpies by 0.03 eV per atom and volumes by 1% on average. Its competing phases and elements may have used any of our builds. Put on one zero, their energies agreed within 0.13 meV per atom in nine of ten, but about one magnetic run in fifty ended in another state."}, "notes": ["A learned potential took the relaxation's first steps, and DFT finished it. No distortion of lower symmetry was looked for, except any that an order of spins or orbitals brings, so the crystal may be unstable against one.", "The hull is built from a list of measured and predicted phases of these elements, in the same method. Most of those were relaxed by a learned potential and then loosely by DFT, which in a few left the potential's cell as it was.", "The energies of the metals with a U, and of O₂, F₂ and Cl₂, each have a shift that is fitted to measured formation enthalpies.", "In our tests on fluorides of Cr and Co, the method favoured the metal's higher valence by about 0.2 eV per metal atom, which bears on the energy above the hull.", "A label such as F1 counts that element's sites, in the structure's order.", "The formation energy is relative to Fe's fitted energy, Mo's fitted energy and F₂'s fitted energy.", "Our list of phases has no other structure of this formula, so none was compared.", "The gap in r²SCAN+U may be too narrow, but a U on Mo or W can also open a gap in a crystal that is really a metal.", "r²SCAN+U can choose the wrong magnetic order, or give one to a crystal that really has none."], "caution": "Some of these results are doubtful; see the notes after them.", "values": {"formation_energy_eV_per_atom": -2.623, "energy_above_hull_meV_per_atom": 61, "band_gap_eV": 3.08, "gap_is_direct": false, "least_direct_gap_eV": 3.17, "density_g_per_cm3": 4.05, "volume_Å3_per_atom": 14.46, "magnetic_order": "ferrimagnetic", "kind_of_order_is_decided_in_this_method": true, "net_moment_μB_per_formula_unit": 1.0, "dimensions_of_bonding": 3, "is_polar": false, "nearest_neighbours_Å": {"Fe–F": 1.93, "Mo–F": 2.05}, "neighbours": {"Fe": "7 F (4 at 1.93 to 2.07 and 3 at 2.58 to 2.61 Å) [distorted FeF₇ pentagonal bipyramid]", "Mo": "6 F (2 at 2.05 and 4 at 2.06 Å) [MoF₆ octahedron, angles 80 to 100°]", "F1": "2 Mo at 2.06 Å (140° apart) and 1 Fe at 2.58 Å", "F2": "1 Mo at 2.06 Å and 2 Fe at 2.07 and 2.61 Å", "F3": "1 Fe at 1.93 Å and 1 Mo at 2.05 Å (Fe–F–Mo 164°)"}, "shortest_distances_of_other_pairs_Å": {"Fe–Mo": 3.81, "Mo–Mo": 3.87, "Fe–Fe": 3.87}, "lowest_mixture_of_other_formulas": [{"formula": "MoF3", "space_group": "R-3c", "share_of_atoms": 0.571, "formation_energy_eV_per_atom": -2.795, "structure_is_from": "the Materials Project"}, {"formula": "FeF2", "space_group": "P4_2/mnm", "share_of_atoms": 0.429, "formation_energy_eV_per_atom": -2.537, "structure_is_from": "the Materials Project"}], "energy_above_that_mixture_meV_per_atom": 61}, "structure": {"cell": {"a": 8.738, "b": 6.626, "c": 7.745, "beta": 115.49}, "sites": [["Fe", "4e", 0, 0.4954, 0.25], ["Mo", "4a", 0, 0, 0], ["F", "4e", 0, 0.1063, 0.25], ["F", "8f", 0.0197, 0.3049, 0.9648], ["F", "8f", 0.2427, 0.4574, 0.36]], "relaxed_in": "r²SCAN+U (U = 2.5 eV on Fe and 2.7 eV on Mo)", "before_relaxation": {"source": "a calculated one from the Alexandria database", "space_group": "C2/c", "cell": {"a": 8.914, "b": 6.735, "c": 7.918, "beta": 115.93}, "sites": [["Fe", "4e", 0, 0.4967, 0.25], ["Mo", "4a", 0, 0, 0], ["F", "4e", 0, 0.1061, 0.25], ["F", "8f", 0.0203, 0.3044, 0.9608], ["F", "8f", 0.2421, 0.4579, 0.3597]]}}, "notes_on_the_results": {"notes": ["Through its 7 F, Fe shares edges with 2 Fe and 2 Mo, and corners with 4 Mo. Through its 6 F, Mo shares edges with 2 Fe, and corners with 4 Fe and 2 Mo (Mo–F–Mo 140°).", "Occupations of the d shells' natural orbitals, out of 1 for each spin, with U = 2.5 eV on Fe and 2.7 eV on Mo: Fe, majority 1.00 × 4, 0.99 and minority 0.99, 0.09, 0.04 × 3; Mo, majority 0.98 × 2, 0.97, 0.23, 0.21 and minority 0.20, 0.19, 0.10, 0.08 × 2.", "The electrons with a U may settle in several states, and this is the lowest that a search found in this cell.", "The band gap is indirect, from a point near k = (0, 0.51, 0) to Γ. Both edges of the gap belong to the minority spin. The least direct gap within one spin lies at Γ. Here k is in the reciprocal axes of the conventional cell."]}, "run_times": {"relaxation_and_ground_state": ["The learned potential PET-OMat, first guess at the structure, which DFT may not use (14 atoms): 13 s on 4 vCPUs (AMD EPYC).", "r²SCAN+U single point, 11 runs (14 atoms): from 9 s (48 k-points, light settings) to 37 s (63 k-points, spin-polarised) on 4 vCPUs (AMD EPYC), summing to 3.4 min.", "r²SCAN+U single point, 8 runs (spin-polarised): from 8 s (28 atoms, 24 k-points, light settings) to 19 s (14 atoms, 243 k-points) on 16 vCPUs (AMD EPYC), summing to 97 s.", "r²SCAN+U search for the lowest filling of the orbitals, 2 runs (14 atoms, spin-polarised, light settings): 12 s (16 k-points) and 49 s (15 k-points) on 4 vCPUs (AMD EPYC).", "r²SCAN+U relaxation, 2 runs (14 atoms, 48 k-points, spin-polarised): 12 s (4 steps) and 15 s (6 steps) on 16 vCPUs (AMD EPYC).", "r²SCAN+U single point with band energies, 2 runs (14 atoms, 243 k-points, spin-polarised): 15 s (bands at 24 k-points) and 21 s (bands at 121 k-points) on 16 vCPUs (AMD EPYC).", "Together these used 61 vCPU-minutes."]}}